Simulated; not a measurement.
{"formula": "Bi3FeMo2O12", "space_group": "C2/c", "property": "orbital make-up of the electronic states", "method": {"name": "r²SCAN+U (U = 2.5 eV on Fe and 2.7 eV on Mo), with Löwdin's projections of the states", "program": "our DFT code", "known_error": "In our tests on eleven compounds of Cr to Ni, VASP's U, which acts on other orbitals than our DFT code's, gave the d states 1 to 9 points more of the valence edge, in one made the lowest empty state another band's, and moved the d states' centre up by up to 0.4 eV and the anion's p down by up to 0.6 in the five where those were compared, while another choice of orbitals often changes a share by 10 to 60% of itself."}, "notes": ["Our DFT code projects the states on free atoms' orbitals, made orthogonal by Löwdin's method, and our own script averages over energy, so counts and shares are approximate.", "A shell's centre is the mean energy of the middle 80% of its filled states, over all its element's atoms, and its marks are the means around their 10% and 90% points. Its count includes its share of the bonds, so a formally empty shell has one too.", "What a shell has below the lowest energy that is counted, as in the 2s bands of N, O and F, is left out, so its count can be short.", "Energies are from the valence-band top, and states are counted down to −12 eV, or −17 for Bi 6s. A shell may have gaps between its marks, so its centre is a mean and needn't be a level. Weight in a distant band can pull a mark far out, and the centre too.", "The U lowers the filled states of the shell that it acts on and raises the empty ones, so these figures depend on its size.", "The shares of the highest filled and the lowest empty state are means over any states that are degenerate with them. Those within 0.3 eV can differ, since a flatter band nearby can outweigh that state.", "The rest of the states lies in shells that aren't named, such as most elements' outer s, or in no orbital, as between the atoms. Most metals' empty p shells aren't projected on, so their neighbours' counts and shares take in part of that weight.", "These states are calculated without spin–orbit coupling, which would split Bi 6p.", "The remaining notes are on the crystal's structure and ground state.", "In our tests on oxides, the gap in r²SCAN with a U missed measured ones by 0.5 eV on average, and was about as often too wide as too narrow.", "With spin–orbit coupling a gap in r²SCAN+U is usually too narrow, so it needn't be nearer the real one than the gap without.", "r²SCAN+U can choose the wrong magnetic order, or give one to a crystal that really has none."], "caution": "The crystal's structure or ground state is in some doubt; see the notes after the results.", "structure": {"cell": {"a": 16.95, "b": 11.656, "c": 5.283, "beta": 107.41}, "sites": [["Bi", "4e", 0, 0.1537, 0.25], ["Bi", "8f", 0.1515, 0.3873, 0.4071], ["Fe", "4e", 0, 0.6198, 0.25], ["Mo", "8f", 0.1684, 0.1275, 0.924], ["O", "8f", 0.0497, 0.2953, 0.5277], ["O", "8f", 0.0876, 0.4583, 0.0056], ["O", "8f", 0.092, 0.0464, 0.6963], ["O", "8f", 0.1153, 0.2089, 0.1178], ["O", "8f", 0.2171, 0.2123, 0.74], ["O", "8f", 0.2464, 0.0415, 0.1423]], "relaxed_in": "r²SCAN+U (U = 2.5 eV on Fe and 2.7 eV on Mo)", "starting_structure": "a calculated one from the Materials Project"}, "values": {"filled_shells": {"Bi 6s": {"electrons_per_atom": 1.8, "centre_eV": -7.83, "lower_mark_eV": -9.6, "upper_mark_eV": -0.7}, "Bi 6p": {"electrons_per_atom": 1.2, "centre_eV": -3.75, "lower_mark_eV": -5.6, "upper_mark_eV": -1.3}, "Fe 3d": {"electrons_per_atom": 5.7, "centre_eV": -5.35, "lower_mark_eV": -6.3, "upper_mark_eV": -1.5}, "Mo 4d": {"electrons_per_atom": 3.4, "centre_eV": -4.37, "lower_mark_eV": -5.4, "upper_mark_eV": -2.8}, "O 2p": {"electrons_per_atom": 4.9, "centre_eV": -2.66, "lower_mark_eV": -5.2, "upper_mark_eV": -0.8}}, "shares_within_0.3_eV_of_the_valence_band_top_percent": {"O 2p": 74, "Bi 6s": 15, "Bi 6p": 4, "Fe 3d": 4, "Mo 4d": 1, "the rest": 2}, "shares_within_0.3_eV_of_the_conduction_band_bottom_percent": {"Fe 3d": 65, "Mo 4d": 13, "O 2p": 10, "Bi 6p": 9, "the rest": 3}, "shares_of_the_highest_filled_state_percent": {"O 2p": 75, "Bi 6s": 15, "Bi 6p": 4, "Fe 3d": 3, "Mo 4d": 1, "the rest": 2}, "shares_of_the_lowest_empty_state_percent": {"Fe 3d": 66, "Mo 4d": 14, "Bi 6p": 10, "O 2p": 7, "the rest": 3}}, "ground_state": {"method": "r²SCAN+U", "program": "our DFT code", "energy_above_hull_meV_per_atom": 0, "magnetic_order": "antiferromagnetic"}, "notes_on_the_results": {"notes": ["The remaining notes are on the crystal's structure and ground state.", "The ground state's band edges weren't searched for again with spin–orbit coupling, so its gap with that may be too wide."]}, "run_times": {"this_property": ["Our DFT code, r²SCAN+U single point with density of states (72 atoms, 3×3×3 k-mesh, 6×6×6 k-mesh for the density of states, spin-polarised): 17 min on 16 vCPUs (AMD EPYC)."]}}